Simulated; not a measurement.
{"formula": "V2O3", "space_group": "R-3c", "property": "relaxed structure and ground state", "method": {"name": "PBEsol", "program": "VASP 6.6.1", "in_general": "The crystal is relaxed with density functional theory in VASP, a plane-wave PAW code, using PBEsol, a GGA functional, with spin. DFT starts from a learned potential's guess (PET-MAD or PET-OMat) where that lies near the starting structure, and from the starting structure too where the guess goes far. A few collinear magnetic orders are tried wherever a moment survives, and the relaxation keeps the starting symmetry unless such an order lowers it. All this is at 0 K, for perfectly ordered crystals, without zero-point energy, spin–orbit coupling, a Hubbard U or long-range dispersion forces. VASP gives the energies, forces and stresses, and our own optimiser moves the atoms and the cell, with the stress corrected for the finite cutoff.", "caveats": ["The ground state's runs didn't search the filling of the open d or f shell, so a state of lower energy, perhaps with a gap, may have been missed."]}, "structure": {"cell": {"a": 4.777, "c": 14.23}, "sites": [["V", "12c", 0, 0, 0.1603], ["O", "18e", 0.3257, 0, 0.25]], "relaxed_in": "PBEsol", "starting_structure": "a measured one from the Crystallography Open Database", "before_relaxation": {"space_group": "R-3c", "cell": {"a": 4.942, "c": 14.016}, "sites": [["V", "12c", 0, 0, 0.1533], ["O", "18e", 0.3198, 0, 0.25]]}}, "values": {"volume_Å3_per_atom": 9.37, "density_g_per_cm3": 5.31, "formation_energy_eV_per_atom": -2.374, "band_gap_eV": 0.0, "magnetic_order": "ferromagnetic", "net_spin_moment_μB_per_formula_unit": 2.19, "largest_atomic_spin_moment_μB": 0.81}, "measured": ["Measured at an unlisted temperature: a = 4.942 Å and c = 14.016 Å (Rozier et al., Zeitschrift für anorganische und allgemeine Chemie 628, 1236, 2002; COD 1532124). The relaxed volume is 5.1% smaller. In the measured cell, the relaxed fractional coordinates put every atom within 0.10 Å of its measured place."], "notes_on_the_results": {"notes": ["Relaxed V₂O₃: space group R-3c, 10 atoms in the primitive cell, 9.37 Å³ per atom, 5.31 g/cm³", "Neighbours: V has 6 O (3 at 1.95 and 3 at 2.01 Å) [VO₆ octahedron, angles 84 to 93°]. O has 4 V (2 at 1.95 and 2 at 2.01 Å). The shortest V–V distance is 2.55 Å.", "Formation energy: −2.374 eV per atom, from bcc V (space group Im-3m) and O₂ molecules.", "Magnetism: ferromagnetic, with a net moment of 2.19 μB per formula unit (μ₀M = 0.545 T). The moments within atomic spheres, whose radii are about 0.4 of each atom's shortest bond and so grow with it, are V 0.81 μB.", "This is the lowest state found from 12 collinear starts. On the structure relaxed from parallel spins, rougher runs with fewer k-points give the states these energies in meV per V, by the share of V–V pairs that are opposed: parallel, 0; all at 2.55 Å, 2/3 at 2.76 Å, 1/3 at 3.52 Å and 1/3 at 3.64 Å, +14.1; all at 2.55 Å, 1/3 at 2.76 Å, 1/3 at 3.52 Å and 2/3 at 3.64 Å, +16.4; none at 2.55 Å, 1/3 at 2.76 Å, 1/3 at 3.52 Å and 1/3 at 3.64 Å, +19.0. With each relaxed and with the full k-points, the best other state lies 10.3 meV per V higher. The list leaves out further states, from +21 up.", "Band gap (PBEsol): none, so it is a metal. Its electrons could fill whole bands, but these overlap the next by at least 1.25 eV. The density of states at the Fermi level, averaged over about 0.1 eV, is 0.19 per eV per atom. Its spin polarisation is 14%, in favour of the majority spin."]}, "run_times": {"this_calculation": ["VASP, PBEsol single point, 10 runs (10 atoms): from 15 s (196 k-points, light settings) to 2.4 min (864 k-points, spin-polarised) on 16 vCPUs, summing to 9.6 min.", "VASP, PBEsol single point, 11 runs (spin-polarised): from 69 s (20 atoms, 98 k-points, light settings) to 88 min (40 atoms, 216 k-points) on 32 vCPUs, summing to 2.4 h.", "The learned potential PET-OMat, finite-difference Hessian to precondition DFT's relaxation, 7 runs: from 10 s (20 atoms) to 13 s (40 atoms) on 4 vCPUs, summing to 76 s.", "VASP, PBEsol relaxation, 2 runs (10 atoms, spin-polarised): 1.8 min (245 k-points, 3 steps) and 5.2 min (6×6×6 k-mesh, 7 steps) on 16 vCPUs (AMD EPYC).", "VASP, PBEsol relaxation, 5 runs (spin-polarised): from 8.6 min (20 atoms, 128 k-points, 5 steps) to 55 min (40 atoms, 60 k-points, 4 steps) on 32 vCPUs, summing to 2.2 h.", "VASP, PBEsol single point with band energies (10 atoms, 864 k-points, bands at 162 k-points, spin-polarised): 6.7 min on 16 vCPUs (AMD EPYC).", "Together these used 156 vCPU-hours."]}}